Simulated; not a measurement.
{"formula": "K3B6O10Cl", "space_group": "R3m", "property": "relaxed structure and ground state", "method": {"name": "r²SCANh", "program": "dft", "in_general": "The crystal is relaxed with density functional theory in a plane-wave PAW code, using r²SCANh, a hybrid of r²SCAN with a tenth of exact exchange, with spin. DFT starts from a learned potential's guess (PET-MAD or PET-OMat) where that lies near the starting structure, and from the starting structure too where the guess goes far. A few collinear magnetic orders are tried wherever a moment survives, and the relaxation keeps the starting symmetry unless such an order lowers it. All this is at 0 K, for perfectly ordered crystals, without zero-point energy, spin–orbit coupling, a Hubbard U or long-range dispersion forces. Here r²SCAN relaxes each crystal first and searches its magnetic orders. r²SCANh then relaxes it again on a coarser k-mesh, and its energy is corrected to the usual mesh by the change that r²SCAN shows between the two. That leaves an error of about 2 meV per atom in an insulator, and up to 20 in a metal. Where both functionals give a crystal no moments and a gap of over 0.15 eV, and r²SCAN shows that the coarser mesh displaces its structure, that is corrected in the same way."}, "structure": {"cell": {"a": 10.052, "c": 8.852}, "sites": [["K", "9b", 0.1538, 0.8462, 0], ["B", "9b", 0.1506, 0.8494, 0.5536], ["B", "9b", 0.246, 0.754, 0.3352], ["O", "3a", 0, 0, 0.6603], ["O", "9b", 0.2227, 0.7773, 0.4921], ["O", "18c", 0.0995, 0.4321, 0.2569], ["Cl", "3a", 0, 0, 0.2093]], "relaxed_in": "r²SCANh", "starting_structure": "a measured one from the Crystallography Open Database", "before_relaxation": {"space_group": "R3m", "cell": {"a": 10.062, "c": 8.836}, "sites": [["K", "9b", 0.1538, 0.8462, 0], ["B", "9b", 0.1508, 0.8492, 0.5546], ["B", "9b", 0.2459, 0.7541, 0.336], ["O", "3a", 0, 0, 0.6602], ["O", "9b", 0.2232, 0.7768, 0.4936], ["O", "18c", 0.0991, 0.4316, 0.2577], ["Cl", "3a", 0, 0, 0.2112]]}}, "values": {"volume_Å3_per_atom": 12.91, "density_g_per_cm3": 2.43, "formation_energy_eV_per_atom": -2.58, "band_gap_eV": 6.89, "least_direct_gap_eV": 6.89, "magnetic_order": "none"}, "measured": ["Measured at an unlisted temperature: a = 10.062 Å and c = 8.836 Å (Wu et al., Journal of the American Chemical Society, 2011; COD 4106144). The relaxed volume is the same. In the measured cell, the relaxed fractional coordinates put every atom within 0.02 Å of its measured place."], "notes_on_the_results": {"notes": ["Relaxed K₃B₆O₁₀Cl: space group R3m, 20 atoms in the primitive cell, 12.91 Å³ per atom, 2.43 g/cm³", "Neighbours: K has 6 O (2 at 2.77, 2 at 2.78 and 2 at 2.85 Å) and 2 Cl at 3.26 and 3.31 Å. B1 has 3 O (2 at 1.36 and 1 at 1.37 Å). B2 has 4 O (1 at 1.45, 2 at 1.46 and 1 at 1.52 Å). O1 has 3 B at 1.52 Å. O2 and O3 have 2 B at 1.36 to 1.46 Å (125 to 130° apart) and 2 K at 2.77 to 2.85 Å. Cl has 6 K (3 at 3.26 and 3 at 3.31 Å). The shortest K–B distance is 3.13 Å.", "Formation energy: −2.580 eV per atom, from bcc K (space group Im-3m), α-rhombohedral B (space group R-3m), O₂ molecules and Cl₂ molecules.", "Magnetism: no moments.", "r²SCAN had relaxed the crystal to 12.98 Å³ per atom.", "Band gap (r²SCANh): 6.89 eV, direct, at Γ. On this structure r²SCAN's gap is 6.14 eV, and direct."]}, "run_times": {"this_calculation": ["r²SCAN single point, 4 runs (20 atoms): from 5 s (3×3×3 k-mesh) to 14 s (160 k-points) on 4 vCPUs (AMD EPYC), summing to 45 s.", "r²SCAN relaxation (20 atoms, 54 k-points, 5 steps): 5 s on 16 vCPUs (AMD EPYC).", "r²SCANh relaxation (20 atoms, 3×3×3 k-mesh, 5 steps): 69 s on 16 vCPUs (AMD EPYC).", "r²SCAN single point with band energies (20 atoms, 54 k-points, bands at 44 k-points): 7 s on 16 vCPUs (AMD EPYC).", "r²SCAN single point with band energies (20 atoms, 54 k-points, bands at 3 k-points): 7 s on 4 vCPUs (AMD EPYC).", "r²SCANh single point (20 atoms, 3×3×3 k-mesh): 23 s on 16 vCPUs (Intel Xeon).", "Together these used 31 vCPU-minutes."]}}